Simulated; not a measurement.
{"formula": "CaMg4Ag", "space_group": "Pmma", "property": "Bader charges", "method": {"name": "r²SCAN, with Bader's analysis of the density", "program": "our DFT code", "known_error": "In our tests on over 100 crystals, our DFT code's and VASP's mean charges of an element differed by 0.01 e in the median, and by about 0.3 e at most, in perchlorates, where our DFT code's match a calculation with all the electrons."}, "notes": ["Sites are numbered by element in the order of the structure's list, and are given only where an element's atoms differ by 0.05 e or more.", "A Bader charge is not an oxidation state: in a salt it's usually smaller, and in an alloy it also counts how the atoms share the space.", "Our own script averages the atoms' charges, and gives any maximum of the density on a bond between two like atoms of a non-metal or metalloid to those atoms.", "Electrons between the atoms, as in an electride, count as an atom's unless the density has a maximum there."], "structure": {"cell": {"a": 8.807, "b": 4.337, "c": 7.694}, "sites": [["Ca", "2e", 0.25, 0, 0.3966], ["Mg", "2a", 0, 0, 0], ["Mg", "2f", 0.25, 0.5, 0.0485], ["Mg", "4j", 0.0594, 0.5, 0.6974], ["Ag", "2e", 0.25, 0, 0.7954]], "relaxed_in": "r²SCAN", "starting_structure": "a calculated one from the Alexandria database"}, "values": {"mean_charges_e": {"Ca": 1.3, "Mg": 0.63, "Ag": -3.81}, "charges_of_unlike_sites_e": {"Mg1": 1.08, "Mg2": 0.35, "Mg3": 0.54}, "mean_basin_volumes_Å3": {"Ca": 17.6, "Mg": 18.5, "Ag": 55.5}}, "ground_state": {"method": "r²SCAN", "program": "our DFT code", "energy_above_hull_meV_per_atom": 18, "magnetic_order": "none"}, "repeats": [{"of": "Bader's analysis", "report": ["The program critic2 divided VASP's r²SCAN density of our DFT code's structure among the atoms by Bader's method.", "Bader charges, in e, as each element's mean: Ca +1.30, Mg +0.58 and Ag −3.62.", "Where an element's atoms differ, their charges by site are: Mg1 +1.01, Mg2 +0.31 and Mg3 +0.50."]}], "run_times": {"this_property": ["Our DFT code, r²SCAN single point with Bader charges (12 atoms, 320 k-points): 14 s on 16 vCPUs (AMD EPYC)."]}}